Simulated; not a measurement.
{"film": "amorphous In–Zn oxide (In:Zn = 5:1)", "atoms_in_a_cell": {"In": 60, "Zn": 12, "O": 102}, "method": "Plane-wave PAW calculations in our DFT code, on periodic amorphous cells of about 72 metal atoms, which a learned potential quenched and r²SCAN relaxed. The other methods are single points there, and the nuclei are at rest. DD-PBE0 has 1/ε∞ of exact exchange, and HISS is a double range-separated hybrid. DD-RSH-CAM has Thomas and Fermi's range here, counting the d shells, which isn't fitted to ε(q) as the published method's is. In the gaps that share is 0.244 and that range 1.27 Å⁻¹, while for ε∞ DD-PBE0's share is 1.11 over r²SCAN's ε∞ of the cell. The structures are from the one k-point (¼, ¼, ¼), and the levels and masses from a 2×2×2 mesh that includes Γ. Permittivities are by perturbation theory, with the field on a shifted 2×2×2 mesh. The middle of the smooth cutoff is at 540 eV, or 510 in the hybrids and 570 in TASK, and the ageing's trials were at 330.", "film's_making": "The film is modelled by 7 cubic, periodic and stoichiometric cells of 174 atoms, with no surface and no hydrogen of their own. A learned potential cooled each from a melt, at 30 K/ps from 1,900 to 700 K, at no pressure. Most compositions were cooled more slowly, but those like this one then tend to crystallise. 1 more of this film's cells was dropped for beginning to crystallise. r²SCAN relaxed the cells to zero pressure, though a cube keeps a shear stress of about 1 GPa, and aged them: it put a vacancy (neutral, and +2) or a proton at each O, or a hydride beside each metal atom, relaxed, undid that and relaxed again, and kept any form that was over 0.04 eV lower with no O–O or metal–metal bond. A wider search can still find lower ones. A sputtered or ALD film isn't made so, and its structure may differ.", "definitions": "The gap is from the highest filled level to the lowest empty one. The former is a localised tail state, so it isn't a Tauc gap. An edge's zero is the electrostatic potential within 0.5 Å of the O nuclei, less the free atom's, as a mean. It depends on the PAW datasets, so only changes between films in one method mean anything. Those aren't band offsets, since the zero moves with O's neighbours, as a core level does. The mass is the mean of three at the conduction band's minimum, with no carriers. The ions' part is harmonic and at fixed strain, and one soft mode can raise it greatly, so a film's is its cells' median. A metal atom is bonded to each O within 2.65 Å for In, 2.4 for Ga and 2.5 for Zn. The number of atoms that a state is spread over is the inverse of the sum of their shares' squares. Bragg strength is the mean of the three largest |⟨exp(ik·r)⟩|², and crystal-like atoms are counted by Steinhardt's q₆, each for the more ordered of the cations and the anions. A cell that passed 0.35 or 25% was dropped.", "known_errors": "In one cell of InGaZnO₄, Γ alone gave gaps within 0.05 eV (1.1%) of this mesh's in r²SCAN, TASK, HSE06, PBE0, DD-RSH-CAM and G₀W₀, and finer meshes raised r²SCAN's ε∞ by 0.4%. G₀W₀'s gap there, at Γ, was 21% wider from HSE06 than from r²SCAN. Before any ageing, eight cells of InGaZnO₄ that were three times as large had mean gaps at Γ 11 ± 4% narrower in r²SCAN and 7 ± 2% in HSE06 than eight of this size (with standard errors). So the gap isn't converged in size, probably since a larger cell holds a deeper tail state. In r²SCAN those cells were 1.3 ± 0.8% denser, and their mean bonds 0.1 to 0.2% longer. For ten cells drawn at random across the films, r²SCAN in VASP (at 600 eV, with its own PAW datasets) gave gaps at Γ 1.2 to 2.7% narrower than our DFT code's, and pressures of 0.8 to 1.1 GPa, which our DFT code's stiffnesses turn into 0.8 to 1.2% more volume. With harder datasets, at 750 eV and Γ alone, one of them had −0.6 GPa.", "lab_check": "Against measured films, r²SCAN's densities of InGaZnO₄, In₂O₃ and Ga₂O₃ were 2.3% off and the peaks of six bond lengths 0.9% (root mean squares), within our bars of 5 and 2%. Ten measured gaps, of eight compositions from In:Ga:Zn 1:0:1 to Ga₂O₃, were compared with the nearest of ours. On average HSE06's were 21% too narrow, which misses our bar of 15%, r²SCAN's 56%, TASK's 25% and those of G₀W₀ on r²SCAN 6%, while HISS's were 8% too wide, DD-PBE0's 9% and DD-RSH-CAM's 34%. A measured gap is an extrapolated onset, which leaves out the tail states that set these. HSE06's changes with composition were off by 18% of the measured changes (0.14 eV), within our bar of 50%. With no bar set, for InGaZnO₄ and Ga₂O₃ the root of DD-PBE0's ε∞ was 3 to 5% under the refractive index at 620 to 980 nm, and that ε∞ with the ions' part was 1 and 10% over the static permittivity. The masses and edges weren't checked.", "cell": 1, "structure_in_r²SCAN": {"cube's_side_Å": 13.2983, "positions_Å": ["In 5.079 2.707 1.985", "In 0.115 0.575 2.640", "In 0.201 6.472 7.473", "In 4.460 1.791 7.975", "In 11.862 7.297 10.777", "In 12.529 5.328 0.262", "In 1.846 8.786 10.371", "In 11.954 11.996 5.574", "In 5.818 5.267 8.502", "In 3.905 10.565 13.100", "In 10.124 13.086 0.895", "In 6.831 5.444 0.482", "In 7.933 10.446 0.384", "In 1.309 7.210 2.788", "In 8.379 12.905 5.936", "In 12.008 0.313 10.699", "In 0.747 11.708 0.320", "In 6.495 10.611 4.371", "In 4.774 7.357 10.779", "In 12.159 4.149 9.802", "In 8.816 13.110 11.201", "In 12.867 9.970 7.852", "In 7.601 2.669 6.274", "In 6.062 10.606 11.042", "In 9.572 9.588 10.439", "In 4.631 12.855 5.096", "In 0.949 3.170 7.313", "In 1.748 2.422 10.369", "In 9.575 10.785 3.257", "In 3.834 4.454 12.960", "In 12.398 4.622 4.347", "In 11.059 2.190 6.756", "In 8.525 5.778 9.999", "In 6.275 2.795 11.328", "In 1.778 5.681 10.539", "In 1.822 11.859 10.569", "In 10.460 7.668 8.025", "In 1.869 3.786 2.116", "In 6.641 12.314 8.285", "In 1.068 13.161 7.624", "In 12.539 2.098 13.193", "In 3.460 7.472 7.864", "In 4.074 10.730 8.049", "In 1.163 8.517 13.277", "In 3.689 9.129 4.751", "In 2.275 1.839 4.782", "In 2.942 0.828 13.277", "In 9.135 6.219 5.761", "In 10.499 1.404 3.701", "In 7.881 7.849 2.510", "In 10.507 12.416 8.416", "In 4.783 3.453 5.244", "In 4.661 0.168 10.625", "In 7.824 4.411 3.420", "In 2.574 5.521 5.058", "In 4.272 7.519 0.476", "In 8.920 2.613 9.451", "In 11.498 8.325 4.760", "In 7.535 1.016 3.241", "In 10.938 9.014 0.754", "Zn 10.409 3.490 1.676", "Zn 6.869 8.402 8.491", "Zn 6.308 13.158 0.237", "Zn 6.056 7.002 5.408", "Zn 12.441 10.279 11.124", "Zn 9.169 10.025 6.852", "Zn 2.824 11.894 2.765", "Zn 4.762 5.968 2.897", "Zn 10.492 6.396 2.418", "Zn 13.073 10.245 2.942", "Zn 9.429 3.655 12.136", "Zn 9.299 6.931 12.761", "O 5.036 8.931 12.187", "O 4.078 11.494 11.088", "O 6.022 10.242 8.932", "O 8.243 2.094 11.448", "O 11.878 6.156 8.857", "O 6.098 0.963 1.810", "O 10.023 0.838 9.690", "O 5.413 11.455 6.458", "O 10.248 11.650 10.386", "O 0.107 8.420 11.528", "O 8.609 8.406 0.545", "O 1.095 5.235 3.562", "O 0.816 11.826 2.507", "O 10.623 0.137 6.528", "O 10.984 6.221 4.600", "O 4.176 1.426 5.949", "O 13.002 9.861 0.943", "O 3.285 9.290 6.747", "O 9.735 7.271 10.824", "O 7.640 6.710 4.301", "O 0.994 4.206 9.223", "O 3.266 2.681 0.832", "O 6.481 2.683 4.281", "O 9.263 2.865 7.505", "O 6.848 12.693 10.441", "O 1.926 10.341 12.204", "O 0.630 6.790 0.941", "O 6.622 12.739 4.373", "O 13.225 12.071 11.678", "O 8.940 2.713 2.564", "O 10.084 4.156 10.300", "O 5.014 0.914 12.527", "O 3.098 7.380 3.771", "O 11.020 3.660 13.161", "O 8.294 5.289 12.279", "O 0.858 2.361 3.314", "O 7.183 4.072 9.701", "O 11.476 10.472 4.150", "O 0.009 4.779 6.247", "O 8.557 11.799 7.729", "O 8.723 9.009 8.544", "O 13.007 2.197 11.074", "O 4.736 13.082 8.583", "O 11.357 2.906 4.856", "O 0.065 8.514 3.740", "O 12.458 8.171 6.774", "O 11.671 4.815 2.334", "O 12.017 0.007 4.022", "O 8.964 6.166 7.902", "O 5.951 7.150 1.710", "O 4.818 2.240 9.992", "O 7.633 10.034 2.595", "O 11.470 8.970 9.355", "O 10.057 10.944 1.183", "O 7.051 0.831 7.163", "O 2.678 7.247 11.769", "O 4.149 10.948 3.840", "O 5.726 8.750 4.674", "O 8.611 5.749 1.905", "O 8.786 1.358 4.950", "O 7.964 10.141 11.600", "O 3.731 8.879 9.464", "O 2.949 8.971 1.089", "O 0.764 0.625 0.559", "O 5.796 3.599 13.143", "O 12.644 12.923 8.864", "O 5.663 7.095 7.315", "O 2.267 1.746 8.454", "O 3.366 5.559 1.428", "O 8.415 4.356 5.364", "O 0.582 10.291 9.640", "O 5.151 6.090 12.481", "O 8.268 12.730 13.208", "O 3.982 5.922 9.343", "O 0.400 11.447 6.523", "O 2.668 3.651 6.015", "O 10.934 0.605 12.466", "O 8.557 10.908 5.129", "O 5.681 3.560 7.202", "O 10.232 8.383 2.820", "O 6.659 6.921 9.827", "O 0.498 3.687 0.547", "O 0.759 1.325 6.182", "O 11.498 1.375 1.733", "O 2.082 6.735 6.554", "O 11.044 10.780 7.138", "O 3.592 3.202 3.460", "O 2.444 0.563 11.225", "O 6.070 4.519 2.277", "O 3.037 0.148 3.862", "O 10.977 9.395 12.016", "O 2.941 12.178 0.787", "O 2.605 3.989 11.442", "O 2.422 11.918 8.587", "O 12.319 2.739 8.232", "O 12.908 5.507 11.399", "O 9.774 8.254 6.048", "O 4.746 5.542 4.830", "O 11.054 6.876 0.382", "O 9.275 13.018 2.833", "O 5.939 11.236 0.046", "O 1.395 7.183 9.091"], "greatest_shear_stress_from_being_held_cubic_GPa": 2.2}, "network_in_r²SCAN": {"percent_of_atoms_by_their_number_of_bonds": {"In": {"4": 5, "5": 32, "6": 63}, "Zn": {"4": 67, "5": 33}, "O": {"3": 25, "4": 70, "5": 5}}, "bonds'_quartiles_Å": {"In–O": [2.113, 2.166, 2.241], "Zn–O": [1.951, 2.015, 2.054]}, "percent_of_linked_polyhedra_that_share": {"a corner": 68, "an edge": 30, "a face": 2}, "radius_of_a_cell's_widest_void_to_the_nuclei_Å": 2.5, "Bragg_strength": 0.15, "percent_of_crystal-like_atoms": 9, "mean_Bader_charges_e": {"In": 1.92, "Zn": 1.3, "O": -1.29}}, "edge_states_in_HSE06": {"highest_filled": {"atoms_that_it_is_spread_over": 6, "percent_on": {"In": 5, "Zn": 3, "O": 93}}, "lowest_empty": {"atoms_that_it_is_spread_over": 160, "percent_on": {"In": 42, "Zn": 6, "O": 52}}}, "warnings_on_these_values": ["permittivities: soft_polar_mode"], "values": {"gap, in eV": {"r²SCAN": 0.87, "TASK": 1.76, "HSE06": 1.89, "HISS": 2.82, "DD-PBE0": 2.52, "DD-RSH-CAM": 3.3, "G₀W₀ on r²SCAN": 2.03}, "valence edge against a reference at the O atoms, in eV": {"r²SCAN": -10.24, "TASK": -10.77, "HSE06": -11.02, "HISS": -12.08, "DD-PBE0": -11.39, "DD-RSH-CAM": -12.21}, "conduction edge against a reference at the O atoms, in eV": {"r²SCAN": -9.38, "TASK": -9.01, "HSE06": -9.13, "HISS": -9.26, "DD-PBE0": -8.87, "DD-RSH-CAM": -8.91}, "electron's effective mass, in m₀": {"r²SCAN": 0.197, "TASK": 0.249, "HSE06": 0.223}, "optical permittivity ε∞": {"r²SCAN": 4.46, "DD-PBE0": 4.03}, "ions' part of the static permittivity": {"r²SCAN": 11.7}, "density, in g/cm³": {"r²SCAN": 6.57}, "mean In–O bond, in Å": {"r²SCAN": 2.188}, "mean Zn–O bond, in Å": {"r²SCAN": 2.029}, "mean number of bonds of In": {"r²SCAN": 5.58}, "mean number of bonds of Zn": {"r²SCAN": 4.33}, "mean number of bonds of O": {"r²SCAN": 3.79}}, "ageing_in_r²SCAN": {"trials": 378, "of_which_lowered_the_cell": 0, "lower_forms_taken": 0, "each_cell's_fall_in_energy_eV": [0.0], "like_trials_afterwards_at_random_sites": 24, "falls_of_over_0.04_eV_in_those": []}, "note_on_the_runs": "A run of the ageing, or of its test, holds dozens to hundreds of relaxations, of which only the longest gives the steps and atoms below. A figure in a warning there is one run's.", "run_times": ["anneals by molecular dynamics, and relaxations with a learned potential, and not DFT, 3 runs (174 atoms): 136 to 1,115 s each on one shared H100.", "r²SCAN relaxation of the atoms and the volume, in our DFT code (174 atoms): 10 s on one H200.", "r²SCAN relaxations that age the cell, in our DFT code, 2 runs (175 atoms): 84 to 1,217 s each on one H200.", "permittivities by perturbation theory, in r²SCAN and then DD-PBE0, in our DFT code (174 atoms): 194 s on one H200.", "single points in r²SCAN, TASK, HSE06, HISS, DD-PBE0, DD-RSH-CAM, with the search for lower states, in our DFT code (174 atoms): 201 s on one H200.", "G₀W₀ on r²SCAN, in our DFT code (174 atoms): 46 s on one H200.", "effective masses by perturbation theory, in r²SCAN, TASK and HSE06, in our DFT code (174 atoms): 29 s on one H200.", "r²SCAN relaxations that test the cell's ageing, in our DFT code (173 atoms): 84 s on one H200."]}